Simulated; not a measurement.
{"formula": "Ba3(CO3)Cl4", "space_group": "Pnma", "property": "spin–orbit splittings at the band edges", "method": {"name": "r²SCAN with spin–orbit coupling", "program": "dft", "known_error": "In our tests on 11 semiconductors with no atom heavier than tellurium, r²SCAN's split-off energies were typically 5% under the measured ones (in Carrier and Wei, arXiv:cond-mat/0403409), while its gaps are usually too narrow, and its spin splittings have had only one test against measurement (Sakano et al., arXiv:1205.3005)."}, "notes": ["The bands, and so the gap, were made self-consistent with spin–orbit coupling, with no atom moved.", "The crystal has an inversion, which with time reversal keeps every level twofold, so no band's spins are split.", "Coordinates of k are in the reciprocal axes of the conventional cell.", "The remaining notes are on the crystal's structure and ground state.", "The gap in r²SCAN is typically 20 to 30% too narrow, by our tests."], "values": {"r²SCAN_gap_without_the_coupling_eV": 5.4, "r²SCAN_gap_with_the_coupling_eV": 5.4, "valence_top_at": "Γ", "conduction_bottom_at": "near k = (0.17, 0, 0)", "valence_spin_splitting_meV": 0, "valence_spin_splitting_coefficient_α_eV_Å": 0, "conduction_spin_splitting_meV": 0, "conduction_spin_splitting_coefficient_α_eV_Å": 0}, "structure": {"cell": {"a": 8.411, "b": 9.557, "c": 12.472}, "sites": [["Ba", "4c", 0.045, 0.25, 0.0354], ["Ba", "8d", 0.0501, 0.5075, 0.3195], ["C", "4c", 0.2775, 0.25, 0.2887], ["O", "4c", 0.1403, 0.25, 0.2437], ["O", "8d", 0.1573, 0.6324, 0.8137], ["Cl", "4c", 0.1617, 0.25, 0.7965], ["Cl", "4c", 0.4514, 0.25, 0.0143], ["Cl", "8d", 0.1952, 0.5409, 0.08]], "relaxed_in": "r²SCAN", "starting_structure": "a calculated one from the Materials Project"}, "ground_state": {"method": "r²SCAN", "program": "dft", "energy_above_hull_meV_per_atom": 0, "magnetic_order": "none"}, "notes_on_the_results": {"notes": ["Without the coupling, neither edge is a threefold level that lies clear of the other bands, so no split-off energy is given."]}, "run_times": {"this_property": ["r²SCAN+SOC single point with band energies (44 atoms, 12 k-points, with a search for the band edges over many further k-points): 80 s on 16 vCPUs (AMD EPYC)."]}}